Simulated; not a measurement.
{"material": "amorphous Ti₀.₉Nd₀.₁O₁.₉₅ on InGaAs₂", "family": "amorphous insulators on silicon, germanium and other cubic channels", "design": {"channel": "InGaAs2", "host": "Ti", "guest": "Nd", "share": 0.1, "nitrogen": 0}, "what": "one periodic stack of amorphous Ti₀.₉Nd₀.₁O₁.₉₅ and InGaAs₂(001), with two interfaces", "formula": "Ga24In24Nd4Ti40As40O98", "method": "A stack is periodic, with two abrupt interfaces on InGaAs₂(001), and has no native oxide, interlayer, hydrogen or fixed charge. Both of the channel's faces end in Ga and In. The insulator has just enough extra anions to take the electrons of the faces' cut bonds. The channel is an unstrained, ordered cell of eight atoms, and not a random alloy. The insulator was melted and quenched between the faces by the learned potential PET-MAD, with every mass set to 25 u, under restraints that keep the channel whole, its back bonds free of anions, the anions apart and the film unpolarised. Then r²SCAN relaxed it for up to about eight steps at one k-point, with the channel's inner planes held, and lined up the two sides by the potentials at their atoms. The insulator's edges are medians over 6 cells of the glass alone, which PET-MAD quenched and r²SCAN relaxed. They are from PBE0 with 1/ε∞ of exact exchange, in one snapshot of PET-MAD's zero-point and 300 K vibrations. The channel's edges are HSE06's at r²SCAN's lattice, with the valence edge raised as spin–orbit coupling raises r²SCAN's. The code is our DFT code, but for the channel's lattice and spin–orbit shift and the glass's ε∞, which are VASP's.", "check_against_measurements": {"summary": "This method failed its check, against internal photoemission from one group on 12 channels and photoemission from seven groups on silicon. Between channels, a change in the insulator's conduction edge over the channel's valence edge was 0.68 eV off (root mean square), where 0.5 was allowed and predicting no change gives 0.70. A change of insulator was 0.69 eV off for electrons, against 0.64, and 0.87 for holes, against 0.92. Without silica, both were about twice as far off as predicting no change. Against internal photoemission, the conduction edges of insulators other than silica lay 0.5 eV too low on silicon, on average, and 0.5 eV too high on germanium. Barriers for holes were 0.7 eV too high on average, and Al₂O₃'s and HfO₂'s on silicon 0.9 to 2.3 eV too high. Nine of the alloy channels weren't compared, SiGe among them. The channel's gap, which the barrier for electrons subtracts, is unchecked, as are the density, the permittivity and the bonds.", "properties": {}}, "known_limit": "Where our DFT code holds a lanthanide's 4f shell in the core, it uses pslibrary's PAW files with an added f projector. That projector was set by agreement with VASP, so a repeat in VASP isn't wholly independent.", "caveats": ["The potential feels no long-range field, and it sets where the ions near the interface end up, and so the interface's dipole. Melting eight pairs again in r²SCAN moved their mean barriers by up to 0.7 eV, and the standard errors leave that out.", "A stack has a gap if r²SCAN gives it over 0.3 eV at its one k-point. The others are averaged in, and the mean is unsound if they are the majority.", "The learned potential treated Nd as La. DFT has Nd with its 4f shell in the core, so the edges leave out any 4f levels.", "By our own rule, a cell is partly crystallised if its cations' strongest Bragg peak is over half a perfect crystal's. Glassy ones have 0.15 to 0.4 of it, and some lie between.", "The hybrid's gaps of these glasses can miss those of real films by about 2 eV either way. Silica's is 9.9 eV against a measured 8.9 (Afanas'ev and Stesmans, 2000)."], "this_stack": {"electron_barrier_ev": 1.359, "hole_barrier_ev": 2.658, "r2scan_gap_at_one_k_point_ev": 1.41}, "mean_of_all_stacks": {"electron_barrier_ev": 1.483, "hole_barrier_ev": 2.534, "percent_with_a_gap": 100.0}, "partly_crystallised": false, "strongest_bragg_peak_of_the_cations": 0.237, "mean_atom_of_the_channel_faces": {"bonds_to_insulator_anions": 2.312, "bonds_to_insulator_cations": 0.062, "bonds_along_the_face": 0.0, "share_with_under_four_bonds": 0.0}, "largest_force_left_ev_angstrom": 0.248, "quench_ps": 14.1, "structure_from_learned_potential": {"lattice_angstrom": [[11.782, 0.0, 0.0], [0.0, 11.782, 0.0], [0.0, 0.0, 30.483]], "sites_fractional": [["Ga", 0.0553, 0.0089, 0.497], ["In", 0.2778, 0.2588, 0.4861], ["Ga", 0.0182, 0.5092, 0.4754], ["In", 0.2755, 0.7955, 0.4914], ["Ga", 0.4793, 0.9988, 0.4712], ["In", 0.7175, 0.2226, 0.4731], ["Ga", 0.4745, 0.494, 0.487], ["In", 0.7553, 0.757, 0.4942], ["As", 0.1153, 0.3604, 0.435], ["As", 0.3784, 0.1343, 0.4262], ["As", 0.1147, 0.874, 0.4385], ["As", 0.3796, 0.6371, 0.4377], ["As", 0.5972, 0.3759, 0.4338], ["As", 0.8897, 0.1174, 0.438], ["As", 0.6139, 0.8646, 0.4373], ["As", 0.8858, 0.6382, 0.4362], ["Ga", 0.9919, 0.2446, 0.3869], ["In", 0.2424, 0.9965, 0.386], ["Ga", 0.9996, 0.7545, 0.3861], ["In", 0.248, 0.4997, 0.3895], ["Ga", 0.5011, 0.2523, 0.3824], ["In", 0.7513, 0.9988, 0.3886], ["Ga", 0.4987, 0.7456, 0.3867], ["In", 0.7476, 0.5002, 0.3889], ["As", 0.1151, 0.125, 0.3382], ["As", 0.385, 0.375, 0.3382], ["As", 0.1151, 0.625, 0.3382], ["As", 0.385, 0.875, 0.3382], ["As", 0.6151, 0.125, 0.3382], ["As", 0.885, 0.375, 0.3382], ["As", 0.6151, 0.625, 0.3382], ["As", 0.885, 0.875, 0.3382], ["Ga", 0.0, 0.0, 0.2899], ["In", 0.25, 0.25, 0.2899], ["Ga", 0.0, 0.5, 0.2899], ["In", 0.25, 0.75, 0.2899], ["Ga", 0.5, 0.0, 0.2899], ["In", 0.75, 0.25, 0.2899], ["Ga", 0.5, 0.5, 0.2899], ["In", 0.75, 0.75, 0.2899], ["As", 0.1151, 0.375, 0.2416], ["As", 0.385, 0.125, 0.2416], ["As", 0.1151, 0.875, 0.2416], ["As", 0.385, 0.625, 0.2416], ["As", 0.6151, 0.375, 0.2416], ["As", 0.885, 0.125, 0.2416], ["As", 0.6151, 0.875, 0.2416], ["As", 0.885, 0.625, 0.2416], ["Ga", 0.0, 0.25, 0.1933], ["In", 0.25, 0.0, 0.1933], ["Ga", 0.0, 0.75, 0.1933], ["In", 0.25, 0.5, 0.1933], ["Ga", 0.5, 0.25, 0.1933], ["In", 0.75, 0.0, 0.1933], ["Ga", 0.5, 0.75, 0.1933], ["In", 0.75, 0.5, 0.1933], ["As", 0.1151, 0.125, 0.1449], ["As", 0.385, 0.375, 0.1449], ["As", 0.1151, 0.625, 0.1449], ["As", 0.385, 0.875, 0.1449], ["As", 0.6151, 0.125, 0.1449], ["As", 0.885, 0.375, 0.1449], ["As", 0.6151, 0.625, 0.1449], ["As", 0.885, 0.875, 0.1449], ["Ga", 0.0047, 0.9986, 0.0966], ["In", 0.2492, 0.2497, 0.0987], ["Ga", 0.9903, 0.5057, 0.0954], ["In", 0.2555, 0.7452, 0.0956], ["Ga", 0.5021, 0.9993, 0.097], ["In", 0.7573, 0.2449, 0.0944], ["Ga", 0.5051, 0.498, 0.0989], ["In", 0.7608, 0.7387, 0.0946], ["As", 0.1135, 0.3758, 0.0519], ["As", 0.3844, 0.1274, 0.0518], ["As", 0.1351, 0.8888, 0.0491], ["As", 0.3991, 0.6215, 0.0495], ["As", 0.6176, 0.3766, 0.0492], ["As", 0.9037, 0.1255, 0.0437], ["As", 0.6292, 0.8805, 0.049], ["As", 0.8974, 0.628, 0.0405], ["Ga", 0.0436, 0.2395, 0.9976], ["In", 0.2466, 0.0343, 0.9953], ["Ga", 0.0378, 0.8279, 0.9841], ["In", 0.2603, 0.4857, 0.0073], ["Ga", 0.4782, 0.2701, 0.0073], ["In", 0.7861, 0.9783, 0.9996], ["Ga", 0.5354, 0.7349, 0.0061], ["In", 0.7387, 0.5098, 1.0], ["Ti", 0.7484, 0.2633, 0.5893], ["Ti", 0.6621, 0.362, 0.7], ["O", 0.1863, 0.6284, 0.9791], ["O", 0.6495, 0.2308, 0.7322], ["Ti", 0.1501, 0.0739, 0.8071], ["Ti", 0.8229, 0.0094, 0.5651], ["O", 0.4417, 0.7671, 0.7431], ["O", 0.1753, 0.1122, 0.5048], ["O", 0.7561, 0.6485, 0.5574], ["Ti", 0.7752, 0.4766, 0.542], ["O", 0.1449, 0.9228, 0.5416], ["O", 0.0905, 0.3299, 0.6279], ["O", 0.9876, 0.8064, 0.7855], ["O", 0.6616, 0.294, 0.6397], ["O", 0.5298, 0.1818, 0.9625], ["O", 0.2055, 0.214, 0.8131], ["Ti", 0.7366, 0.5591, 0.8277], ["Ti", 0.2655, 0.2371, 0.7504], ["O", 0.9596, 0.5725, 0.6132], ["O", 0.9911, 0.8026, 0.5887], ["O", 0.6195, 0.5315, 0.5165], ["O", 0.2568, 0.3927, 0.7597], ["O", 0.8439, 0.248, 0.7938], ["Ti", 0.6059, 0.1162, 0.9206], ["Ti", 0.5513, 0.8739, 0.7145], ["O", 0.5597, 0.2865, 0.5707], ["Ti", 0.4574, 0.8895, 0.6038], ["Ti", 0.1333, 0.5948, 0.9265], ["O", 0.5114, 0.0267, 0.5915], ["O", 0.1654, 0.1232, 0.5941], ["O", 0.0257, 0.3527, 0.7606], ["O", 0.2029, 0.5026, 0.5949], ["O", 0.4369, 0.9871, 0.7406], ["Ti", 0.3232, 0.6842, 0.8583], ["Ti", 0.9421, 0.8825, 0.6482], ["O", 0.5499, 0.4671, 0.9202], ["O", 0.1176, 0.9532, 0.9529], ["O", 0.4194, 0.5983, 0.5388], ["O", 0.631, 0.4731, 0.7422], ["O", 0.7777, 0.924, 0.8376], ["O", 0.6041, 0.094, 0.8047], ["Ti", 0.2405, 0.355, 0.6469], ["Ti", 0.8788, 0.6973, 0.5953], ["O", 0.7072, 0.1185, 0.5663], ["Ti", 0.3831, 0.4339, 0.9189], ["O", 0.4894, 0.8771, 0.661], ["O", 0.7816, 0.8768, 0.5424], ["O", 0.6409, 0.7434, 0.7078], ["O", 0.8913, 0.2122, 0.6017], ["Nd", 0.8709, 0.7334, 0.9081], ["O", 0.8369, 0.3301, 0.6901], ["O", 0.5108, 0.38, 0.6834], ["Ti", 0.1163, 0.4617, 0.7374], ["Ti", 0.9286, 0.916, 0.8189], ["O", 0.5406, 0.9869, 0.8856], ["O", 0.4175, 0.5852, 0.8162], ["O", 0.1854, 0.6298, 0.8695], ["Ti", 0.5559, 0.621, 0.565], ["O", 0.9881, 0.0458, 0.7977], ["O", 0.6534, 0.2405, 0.8886], ["O", 0.1456, 0.0497, 0.8721], ["O", 0.1644, 0.1031, 0.7434], ["Ti", 0.67, 0.3903, 0.8918], ["O", 0.2105, 0.484, 0.6811], ["O", 0.8491, 0.6804, 0.7364], ["O", 0.7227, 0.0454, 0.9424], ["O", 0.3321, 0.7756, 0.809], ["O", 0.08, 0.5808, 0.7706], ["Ti", 0.1072, 0.9932, 0.6993], ["Ti", 0.7093, 0.6211, 0.7279], ["O", 0.5513, 0.5212, 0.609], ["O", 0.7759, 0.4175, 0.9411], ["O", 0.688, 0.6282, 0.8846], ["O", 0.964, 0.9393, 0.7065], ["Ti", 0.1644, 0.8228, 0.5914], ["O", 0.7502, 0.5285, 0.6773], ["O", 0.1702, 0.1809, 0.9701], ["Ti", 0.5161, 0.3728, 0.6231], ["O", 0.493, 0.7505, 0.8671], ["O", 0.2158, 0.4481, 0.9284], ["O", 0.6309, 0.6389, 0.9717], ["O", 0.0053, 0.5039, 0.6882], ["O", 0.489, 0.7783, 0.9493], ["O", 0.2334, 0.7169, 0.5538], ["O", 0.8669, 0.6662, 0.8362], ["Ti", 0.1358, 0.9082, 0.8979], ["O", 0.942, 0.0518, 0.5339], ["O", 0.5776, 0.11, 0.4971], ["O", 0.0112, 0.3518, 0.8607], ["Ti", 0.1093, 0.5644, 0.6398], ["Ti", 0.5493, 0.1099, 0.75], ["Nd", 0.172, 0.2586, 0.8938], ["Ti", 0.8733, 0.4568, 0.6578], ["O", 0.6202, 0.4444, 0.8364], ["O", 0.3418, 0.417, 0.5101], ["O", 0.3761, 0.9356, 0.5107], ["O", 0.0647, 0.7507, 0.9303], ["O", 0.0268, 0.1364, 0.6765], ["O", 0.5734, 0.8638, 0.7957], ["O", 0.803, 0.4265, 0.5988], ["O", 0.3, 0.9144, 0.598], ["Ti", 0.4254, 0.8849, 0.9123], ["Ti", 0.4933, 0.7195, 0.7983], ["O", 0.3673, 0.3417, 0.6141], ["O", 0.8151, 0.4254, 0.8622], ["O", 0.4183, 0.2168, 0.7593], ["O", 0.3667, 0.3374, 0.8766], ["O", 0.9067, 0.4917, 0.5172], ["Ti", 0.5268, 0.1448, 0.5532], ["Ti", 0.9219, 0.4067, 0.9109], ["O", 0.8612, 0.9906, 0.6243], ["O", 0.9776, 0.5474, 0.9232], ["O", 0.1454, 0.5575, 0.505], ["O", 0.8399, 0.7601, 0.6455], ["Ti", 0.6285, 0.9611, 0.8331], ["Nd", 0.4713, 0.4132, 0.7855], ["Ti", 0.3232, 0.8856, 0.7611], ["O", 0.5344, 0.7716, 0.5782], ["O", 0.1515, 0.7056, 0.6374], ["Ti", 0.9202, 0.367, 0.808], ["O", 0.3698, 0.158, 0.5409], ["O", 0.368, 0.982, 0.9484], ["O", 0.989, 0.3032, 0.946], ["O", 0.6429, 0.0045, 0.7208], ["Ti", 0.0385, 0.1874, 0.6211], ["O", 0.1, 0.9284, 0.6429], ["O", 0.3853, 0.3734, 0.9774], ["Ti", 0.5501, 0.6389, 0.914], ["Ti", 0.944, 0.6575, 0.7814], ["O", 0.3894, 0.5947, 0.9077], ["O", 0.8457, 0.5024, 0.786], ["Ti", 0.253, 0.0492, 0.5541], ["O", 0.2559, 0.2536, 0.6896], ["Nd", 0.8645, 0.1572, 0.7292], ["O", 0.992, 0.8814, 0.8713], ["O", 0.2659, 0.9759, 0.8043], ["O", 0.8847, 0.8505, 0.9714], ["Ti", 0.259, 0.5469, 0.5425], ["O", 0.6434, 0.6457, 0.7905], ["O", 0.7515, 0.3227, 0.5297], ["O", 0.2087, 0.8868, 0.7226], ["O", 0.2823, 0.8313, 0.8914]]}, "structure_after_r2scan": {"lattice_angstrom": [[11.782, 0.0, 0.0], [0.0, 11.782, 0.0], [0.0, 0.0, 30.483]], "sites_fractional": [["Ga", 0.0528, 0.0037, 0.4957], ["In", 0.2733, 0.2555, 0.4855], ["Ga", 0.0152, 0.5092, 0.4738], ["In", 0.2798, 0.7872, 0.4901], ["Ga", 0.4772, 0.9955, 0.4708], ["In", 0.7167, 0.2167, 0.4734], ["Ga", 0.4733, 0.4879, 0.4867], ["In", 0.7496, 0.7524, 0.4953], ["As", 0.1128, 0.3586, 0.4349], ["As", 0.3769, 0.1327, 0.4264], ["As", 0.1161, 0.8679, 0.4387], ["As", 0.3823, 0.633, 0.4372], ["As", 0.5974, 0.3711, 0.4338], ["As", 0.891, 0.117, 0.4377], ["As", 0.6134, 0.8619, 0.4377], ["As", 0.8833, 0.6404, 0.4363], ["Ga", 0.9912, 0.2439, 0.3862], ["In", 0.2407, 0.9945, 0.3863], ["Ga", 0.9995, 0.7536, 0.3858], ["In", 0.2468, 0.4983, 0.3897], ["Ga", 0.4995, 0.2502, 0.3823], ["In", 0.7512, 0.9978, 0.3889], ["Ga", 0.4985, 0.745, 0.3863], ["In", 0.747, 0.4992, 0.3895], ["As", 0.1151, 0.125, 0.3382], ["As", 0.385, 0.375, 0.3382], ["As", 0.1151, 0.625, 0.3382], ["As", 0.385, 0.875, 0.3382], ["As", 0.6151, 0.125, 0.3382], ["As", 0.885, 0.375, 0.3382], ["As", 0.6151, 0.625, 0.3382], ["As", 0.885, 0.875, 0.3382], ["Ga", 0.0, 0.0, 0.2899], ["In", 0.25, 0.25, 0.2899], ["Ga", 0.0, 0.5, 0.2899], ["In", 0.25, 0.75, 0.2899], ["Ga", 0.5, 0.0, 0.2899], ["In", 0.75, 0.25, 0.2899], ["Ga", 0.5, 0.5, 0.2899], ["In", 0.75, 0.75, 0.2899], ["As", 0.1151, 0.375, 0.2416], ["As", 0.385, 0.125, 0.2416], ["As", 0.1151, 0.875, 0.2416], ["As", 0.385, 0.625, 0.2416], ["As", 0.6151, 0.375, 0.2416], ["As", 0.885, 0.125, 0.2416], ["As", 0.6151, 0.875, 0.2416], ["As", 0.885, 0.625, 0.2416], ["Ga", 0.0, 0.25, 0.1933], ["In", 0.25, 0.0, 0.1933], ["Ga", 0.0, 0.75, 0.1933], ["In", 0.25, 0.5, 0.1933], ["Ga", 0.5, 0.25, 0.1933], ["In", 0.75, 0.0, 0.1933], ["Ga", 0.5, 0.75, 0.1933], ["In", 0.75, 0.5, 0.1933], ["As", 0.1151, 0.125, 0.1449], ["As", 0.385, 0.375, 0.1449], ["As", 0.1151, 0.625, 0.1449], ["As", 0.385, 0.875, 0.1449], ["As", 0.6151, 0.125, 0.1449], ["As", 0.885, 0.375, 0.1449], ["As", 0.6151, 0.625, 0.1449], ["As", 0.885, 0.875, 0.1449], ["Ga", 0.0034, 0.9987, 0.0963], ["In", 0.2488, 0.2488, 0.0987], ["Ga", 0.9891, 0.5057, 0.095], ["In", 0.2536, 0.7468, 0.0963], ["Ga", 0.5014, 0.9992, 0.0969], ["In", 0.7572, 0.2443, 0.0945], ["Ga", 0.5066, 0.4963, 0.099], ["In", 0.7594, 0.74, 0.094], ["As", 0.1097, 0.3723, 0.0517], ["As", 0.3799, 0.1222, 0.0513], ["As", 0.1302, 0.8853, 0.0488], ["As", 0.3995, 0.6237, 0.0514], ["As", 0.6151, 0.3723, 0.0489], ["As", 0.9013, 0.1234, 0.0431], ["As", 0.6252, 0.879, 0.0476], ["As", 0.8952, 0.6273, 0.0397], ["Ga", 0.0414, 0.2363, 0.9967], ["In", 0.2413, 0.03, 0.9941], ["Ga", 0.0291, 0.8214, 0.9844], ["In", 0.2614, 0.4873, 0.0123], ["Ga", 0.4726, 0.2667, 0.0078], ["In", 0.7835, 0.9749, 0.9987], ["Ga", 0.5322, 0.7314, 0.0051], ["In", 0.7352, 0.5057, 0.9995], ["Ti", 0.7491, 0.258, 0.5881], ["Ti", 0.6633, 0.3466, 0.6991], ["O", 0.1888, 0.6194, 0.9776], ["O", 0.6546, 0.2171, 0.7308], ["Ti", 0.1525, 0.0685, 0.809], ["Ti", 0.8236, 0.0025, 0.5657], ["O", 0.4372, 0.763, 0.7432], ["O", 0.1733, 0.1066, 0.5039], ["O", 0.7521, 0.6414, 0.5582], ["Ti", 0.7743, 0.4736, 0.5414], ["O", 0.1409, 0.919, 0.5416], ["O", 0.0897, 0.3261, 0.6277], ["O", 0.9869, 0.7987, 0.7863], ["O", 0.6617, 0.2884, 0.6388], ["O", 0.5212, 0.1789, 0.9622], ["O", 0.2019, 0.2101, 0.8148], ["Ti", 0.7296, 0.5515, 0.8274], ["Ti", 0.2645, 0.2327, 0.7513], ["O", 0.955, 0.5761, 0.6133], ["O", 0.9917, 0.8018, 0.59], ["O", 0.617, 0.526, 0.5166], ["O", 0.2482, 0.3868, 0.7594], ["O", 0.8402, 0.2437, 0.7977], ["Ti", 0.5983, 0.1118, 0.9209], ["Ti", 0.5433, 0.8649, 0.7121], ["O", 0.5567, 0.2794, 0.5708], ["Ti", 0.4554, 0.8827, 0.6011], ["Ti", 0.1289, 0.5852, 0.9265], ["O", 0.5146, 0.0185, 0.5911], ["O", 0.1642, 0.119, 0.5935], ["O", 0.0131, 0.3375, 0.7571], ["O", 0.1972, 0.4983, 0.5933], ["O", 0.4317, 0.9821, 0.7386], ["Ti", 0.3163, 0.6729, 0.8574], ["Ti", 0.9434, 0.8821, 0.6493], ["O", 0.5414, 0.4578, 0.9198], ["O", 0.1102, 0.9454, 0.953], ["O", 0.4173, 0.5919, 0.539], ["O", 0.6305, 0.4636, 0.7395], ["O", 0.7747, 0.9208, 0.8347], ["O", 0.597, 0.087, 0.8035], ["Ti", 0.2387, 0.3501, 0.6473], ["Ti", 0.8729, 0.7025, 0.5952], ["O", 0.7093, 0.1125, 0.5653], ["Ti", 0.3713, 0.4229, 0.9203], ["O", 0.481, 0.8655, 0.6587], ["O", 0.787, 0.8629, 0.5465], ["O", 0.633, 0.7341, 0.7069], ["O", 0.8921, 0.2104, 0.6008], ["Nd", 0.8723, 0.723, 0.9076], ["O", 0.8337, 0.3281, 0.6895], ["O", 0.5088, 0.3658, 0.6834], ["Ti", 0.1071, 0.451, 0.7361], ["Ti", 0.9267, 0.9109, 0.8187], ["O", 0.5386, 0.9792, 0.8858], ["O", 0.41, 0.5756, 0.814], ["O", 0.1772, 0.6236, 0.869], ["Ti", 0.5547, 0.6141, 0.5649], ["O", 0.9901, 0.0396, 0.7981], ["O", 0.6459, 0.2337, 0.8876], ["O", 0.1415, 0.0412, 0.8726], ["O", 0.1633, 0.101, 0.7444], ["Ti", 0.6611, 0.3835, 0.8912], ["O", 0.2066, 0.4789, 0.6808], ["O", 0.8424, 0.6784, 0.7374], ["O", 0.718, 0.0473, 0.9428], ["O", 0.3262, 0.7685, 0.8088], ["O", 0.0689, 0.565, 0.7713], ["Ti", 0.1083, 0.9899, 0.7], ["Ti", 0.7051, 0.6142, 0.7268], ["O", 0.5514, 0.5152, 0.6095], ["O", 0.7688, 0.4117, 0.9404], ["O", 0.6818, 0.6185, 0.8848], ["O", 0.9643, 0.9409, 0.7075], ["Ti", 0.1639, 0.819, 0.5905], ["O", 0.7513, 0.5309, 0.6756], ["O", 0.1654, 0.1759, 0.968], ["Ti", 0.5145, 0.3669, 0.6229], ["O", 0.4845, 0.739, 0.8666], ["O", 0.2051, 0.4384, 0.9256], ["O", 0.6226, 0.63, 0.9716], ["O", 0.0023, 0.4976, 0.687], ["O", 0.4835, 0.7705, 0.9482], ["O", 0.2331, 0.7137, 0.553], ["O", 0.8586, 0.6611, 0.8356], ["Ti", 0.1302, 0.8991, 0.8985], ["O", 0.9393, 0.0446, 0.5333], ["O", 0.5764, 0.106, 0.497], ["O", 0.0069, 0.3496, 0.8606], ["Ti", 0.107, 0.5603, 0.6381], ["Ti", 0.5477, 0.1002, 0.7482], ["Nd", 0.1637, 0.253, 0.8939], ["Ti", 0.8704, 0.4565, 0.6559], ["O", 0.6121, 0.4362, 0.835], ["O", 0.3385, 0.4133, 0.5092], ["O", 0.3747, 0.9302, 0.5104], ["O", 0.0602, 0.742, 0.9314], ["O", 0.0317, 0.1354, 0.6764], ["O", 0.5649, 0.8572, 0.7979], ["O", 0.8022, 0.4222, 0.598], ["O", 0.2986, 0.9118, 0.5965], ["Ti", 0.4195, 0.8769, 0.9111], ["Ti", 0.487, 0.7126, 0.7988], ["O", 0.3648, 0.3413, 0.6135], ["O", 0.8083, 0.4201, 0.8616], ["O", 0.4184, 0.217, 0.7596], ["O", 0.3565, 0.3165, 0.882], ["O", 0.9047, 0.4872, 0.5161], ["Ti", 0.5247, 0.1382, 0.5529], ["Ti", 0.9147, 0.4012, 0.9108], ["O", 0.8673, 0.9922, 0.6246], ["O", 0.9696, 0.5425, 0.923], ["O", 0.144, 0.5564, 0.5034], ["O", 0.8366, 0.7636, 0.6458], ["Ti", 0.6244, 0.9568, 0.833], ["Nd", 0.4735, 0.4116, 0.7806], ["Ti", 0.3212, 0.8811, 0.7621], ["O", 0.5345, 0.7668, 0.5753], ["O", 0.1524, 0.7005, 0.6366], ["Ti", 0.9147, 0.3644, 0.8092], ["O", 0.3684, 0.151, 0.5407], ["O", 0.3625, 0.9737, 0.9474], ["O", 0.9842, 0.2976, 0.9451], ["O", 0.6353, 0.9923, 0.7193], ["Ti", 0.0391, 0.1833, 0.6204], ["O", 0.1025, 0.9239, 0.6443], ["O", 0.3777, 0.373, 0.9796], ["Ti", 0.5427, 0.6289, 0.9139], ["Ti", 0.9376, 0.6519, 0.7819], ["O", 0.3821, 0.5843, 0.9064], ["O", 0.8378, 0.4966, 0.7854], ["Ti", 0.2507, 0.0436, 0.553], ["O", 0.2552, 0.2491, 0.69], ["Nd", 0.888, 0.1715, 0.7312], ["O", 0.9857, 0.8718, 0.8717], ["O", 0.2744, 0.9776, 0.8054], ["O", 0.8771, 0.8455, 0.9692], ["Ti", 0.2566, 0.5431, 0.5412], ["O", 0.6347, 0.6357, 0.7896], ["O", 0.749, 0.3185, 0.5294], ["O", 0.2039, 0.8814, 0.7251], ["O", 0.2759, 0.8223, 0.8911]]}, "definitions": "The barrier for holes is the channel's valence edge less the insulator's, and that for electrons is the insulator's conduction edge less the channel's. By our own rule, the glass's valence edge passes over one filled level for every 20 anions, which in oxides usually puts it 0.2 to 0.7 eV under the highest, and with nitrogen can put it further. Its conduction edge passes over up to as many empty levels that are spread over fewer than ten atoms.", "run_times": ["r²SCAN and HSE06 on the channel's crystal in our DFT code (8 atoms): 279 s on 16 vCPUs (AMD EPYC).", "melt, quench and vibrations of the glass with PET-MAD, 6 runs (103 atoms): 1,060 to 2,554 s each on 4 vCPUs (AMD EPYC, Intel Xeon).", "r²SCAN relaxation of the glass in our DFT code, 6 runs (103 atoms): 298 to 1,208 s each on 16 vCPUs (AMD EPYC, Intel Xeon).", "levels of the glass in our DFT code, once with HSE06 and twice with dielectric-dependent PBE0, 6 runs (103 atoms): 319 to 712 s each on 16 vCPUs (AMD EPYC, Intel Xeon).", "melt and quench of the insulator on the channel with PET-MAD, 10 runs (230 atoms): 731 to 1,534 s each on 16 vCPUs (AMD EPYC, Intel Xeon).", "r²SCAN relaxation of the stack in our DFT code, 10 runs (230 atoms): 352 to 694 s each on 16 vCPUs (Intel Xeon)."]}